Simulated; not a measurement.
{"material": "Hg₀.₁₂₅Mg₀.₈₇₅S/Ge₀.₉₆₈₇₅Sn₀.₀₃₁₂₅ on Ge(110)", "family": "junctions between semiconductors of different families", "design": {"substrate": "Ge", "face": "110", "first": "Hg0.125Mg0.875S", "second": "Ge0.96875Sn0.03125"}, "junction": "Hg₀.₁₂₅Mg₀.₈₇₅S/Ge₀.₉₆₈₇₅Sn₀.₀₃₁₂₅ on Ge(110)", "substrate": "Ge", "face": "110", "method": "VASP. Each layer is strained to the substrate's lattice and relaxed in r²SCAN+rVV10. Its band edges are HSE06's, plus the shift that spin–orbit coupling gives the valence edge in r²SCAN. A superlattice of the two, relaxed in r²SCAN, lines them up. An alloy's conduction edge is the centre of its lowest unfolded valley. Its valence edge comes from the centre of its cell's three top levels, split again by the standard three-band formula, with its parents' calculated splitting under this strain and the cell's own strength of spin–orbit coupling.", "check_against_measurements": {"summary": "Against 14 measured junctions between families, the barrier for holes missed by 0.38 eV on average and by up to 0.75. Ten have germanium or its tin alloy as one side, six of them from one laboratory, and all ten steps came out too large in size. Only two join a III–V to a II–VI, and both came out about 0.2 eV too small. The other two, with silicon and copper chloride, came out 0.6 eV too small, and silicon-rich layers were left out of these rules after that was seen. Ten were measured on (001), where the offset depends on the interface's make-up, and all were calculated on (110). Barriers for electrons missed by 0.34 on average, their changes were no better than predicting none, and the gaps weren't scored.", "properties": {"barrier for holes": {"bar": "missed, with values 0.38 eV off on average against a bar of 0.34, though its error in a change is 0.17 where predicting no change has 0.49", "least_change_taken_as_resolved": "0.65 eV"}}, "failed": {"barrier for electrons": "an error in a change of 0.34 eV, against a bar of 0.17 and 0.33 for predicting no change"}}, "limits": "The atoms are at rest and the interfaces abrupt. Each layer is taken as coherent and uniform, whether or not it could be grown so. This method's gaps are mostly too small, by up to about 0.3 eV in cubic III–V compounds, 0.5 in cubic II–VI ones and 0.9 in ZnO, so it can close a narrow gap that is really open. Real interfaces between families mix and dope each other, which is left out. Against the centre of the top levels in cells of 256 atoms, in r²SCAN without spin–orbit coupling, an alloy's valence edge was mostly within 0.04 eV, but up to 0.12 too low in alloys of very unlike anions, whose highest, partly localised level lay up to 0.18 above it. The small cell also mixes the valleys, so the conduction edge can lie 0.3 eV above the cell's lowest level, and is then uncertain by about 0.1.", "definition": "A barrier is the step in energy that a carrier meets in passing from the first layer into the second, as the mean of the superlattice's two interfaces. For electrons it is the second layer's conduction edge less the first's, and for holes the first layer's valence edge less the second's.", "barriers_eV": {"HSE06": {"electrons": -0.132, "holes": -2.633}, "HSE06 with spin–orbit coupling": {"electrons": -0.132, "holes": -2.712}}, "alignment_as_calculated": "of type I, with both carriers in the second layer, though its smaller barrier is near enough to zero for the method's error to change the type", "first_layer": {"material": "Hg0.125Mg0.875S", "cell": "one special quasirandom structure of 32 atoms", "unstrained_a_by_Vegards_law_A": 5.68, "mean_strain_in_plane_percent": -0.53, "strain_along_growth_axis_percent": 0.43, "mean_tensile_stress_in_plane_GPa": -0.5, "mean_bond_lengths_A": {"Hg–S": 2.553, "Mg–S": 2.441}, "band_gap_eV": {"HSE06": 3.442, "HSE06 with spin–orbit coupling": 3.422}, "HSE06_valleys_above_conduction_edge_eV": {"Γ": [0.0], "X": [1.08, 1.08, 1.06], "Δ": [1.27, 1.26, 1.24], "L": [2.03, 2.04, 1.98, 1.99]}, "splitting_of_top_two_valence_bands_from_its_parents_under_this_strain_eV": 0.032, "small_cells_own_highest_level_above_the_valence_edge_eV": 0.063, "structure_before_relaxing": {"cell_A": [[7.99, 0.0, 0.0], [0.0, 11.3, 0.0], [0.0, 0.0, 8.058]], "symbols": ["Hg", "S", "Mg", "S", "Mg", "S", "Hg", "S", "Mg", "S", "Mg", "S", "Mg", "S", "Mg", "S", "Mg", "S", "Mg", "S", "Mg", "S", "Mg", "S", "Mg", "S", "Mg", "S", "Mg", "S", "Mg", "S"], "positions_A": [[0.0, 0.0, 1.007], [0.0, 1.412, 3.022], [1.998, 2.825, 3.022], [1.998, 4.238, 1.007], [0.0, 0.0, 5.036], [0.0, 1.412, 7.051], [1.998, 2.825, 7.051], [1.998, 4.238, 5.036], [0.0, 5.65, 1.007], [0.0, 7.062, 3.022], [1.998, 8.475, 3.022], [1.998, 9.888, 1.007], [0.0, 5.65, 5.036], [0.0, 7.062, 7.051], [1.998, 8.475, 7.051], [1.998, 9.888, 5.036], [3.995, 0.0, 1.007], [3.995, 1.412, 3.022], [5.993, 2.825, 3.022], [5.993, 4.238, 1.007], [3.995, 0.0, 5.036], [3.995, 1.412, 7.051], [5.993, 2.825, 7.051], [5.993, 4.238, 5.036], [3.995, 5.65, 1.007], [3.995, 7.062, 3.022], [5.993, 8.475, 3.022], [5.993, 9.888, 1.007], [3.995, 5.65, 5.036], [3.995, 7.062, 7.051], [5.993, 8.475, 7.051], [5.993, 9.888, 5.036]]}, "structure_after_relaxing": {"cell_A": [[7.99, 0.0, 0.0], [0.0, 11.3, 0.0], [0.0, 0.0, 8.068]], "symbols": ["Hg", "S", "Mg", "S", "Mg", "S", "Hg", "S", "Mg", "S", "Mg", "S", "Mg", "S", "Mg", "S", "Mg", "S", "Mg", "S", "Mg", "S", "Mg", "S", "Mg", "S", "Mg", "S", "Mg", "S", "Mg", "S"], "positions_A": [[-0.017, -0.024, 1.024], [-0.004, 1.471, 3.1], [2.014, 2.825, 3.035], [1.999, 4.302, 1.095], [-0.001, -0.026, 5.019], [-0.066, 1.41, 6.982], [2.031, 2.86, 7.056], [2.001, 4.315, 4.956], [-0.012, 5.674, 1.021], [-0.006, 7.072, 3.027], [1.998, 8.459, 3.046], [2.071, 9.808, 1.008], [-0.011, 5.676, 5.03], [-0.001, 7.05, 7.058], [1.998, 8.455, 7.037], [1.997, 9.875, 5.04], [3.994, 0.004, 1.03], [4.003, 1.41, 3.03], [5.983, 2.857, 3.038], [5.99, 4.242, 1.012], [3.997, -0.02, 5.02], [4.082, 1.339, 7.055], [5.982, 2.866, 7.05], [5.987, 4.26, 5.041], [4.006, 5.68, 1.022], [3.999, 7.065, 3.033], [5.99, 8.461, 3.048], [5.899, 9.79, 1.011], [4.004, 5.678, 5.03], [3.993, 7.042, 7.052], [5.99, 8.453, 7.036], [5.993, 9.868, 5.038]]}}, "second_layer": {"material": "Ge0.96875Sn0.03125", "cell": "one special quasirandom structure of 32 atoms", "unstrained_a_by_Vegards_law_A": 5.678, "mean_strain_in_plane_percent": -0.49, "strain_along_growth_axis_percent": 0.32, "mean_tensile_stress_in_plane_GPa": -0.9, "mean_bond_lengths_A": {"Ge–Ge": 2.446, "Ge–Sn": 2.568}, "band_gap_eV": {"HSE06": 0.677, "HSE06 with spin–orbit coupling": 0.579}, "HSE06_valleys_above_conduction_edge_eV": {"L": [0.09, 0.09, 0.0, 0.0], "Γ": [0.05], "Δ": [0.32, 0.32, 0.27], "X": [0.48, 0.48, 0.4]}, "splitting_of_top_two_valence_bands_from_its_parents_under_this_strain_eV": 0.041, "small_cells_own_highest_level_above_the_valence_edge_eV": -0.001, "structure_before_relaxing": {"cell_A": [[7.99, 0.0, 0.0], [0.0, 11.3, 0.0], [0.0, 0.0, 8.054]], "symbols": ["Ge", "Ge", "Ge", "Ge", "Ge", "Ge", "Ge", "Ge", "Ge", "Ge", "Ge", "Ge", "Ge", "Ge", "Ge", "Ge", "Ge", "Ge", "Ge", "Ge", "Ge", "Ge", "Ge", "Ge", "Ge", "Ge", "Ge", "Ge", "Ge", "Sn", "Ge", "Ge"], "positions_A": [[0.0, 0.0, 1.007], [0.0, 1.412, 3.02], [1.998, 2.825, 3.02], [1.998, 4.238, 1.007], [0.0, 0.0, 5.034], [0.0, 1.412, 7.047], [1.998, 2.825, 7.047], [1.998, 4.238, 5.034], [0.0, 5.65, 1.007], [0.0, 7.062, 3.02], [1.998, 8.475, 3.02], [1.998, 9.888, 1.007], [0.0, 5.65, 5.034], [0.0, 7.062, 7.047], [1.998, 8.475, 7.047], [1.998, 9.888, 5.034], [3.995, 0.0, 1.007], [3.995, 1.412, 3.02], [5.993, 2.825, 3.02], [5.993, 4.238, 1.007], [3.995, 0.0, 5.034], [3.995, 1.412, 7.047], [5.993, 2.825, 7.047], [5.993, 4.238, 5.034], [3.995, 5.65, 1.007], [3.995, 7.062, 3.02], [5.993, 8.475, 3.02], [5.993, 9.888, 1.007], [3.995, 5.65, 5.034], [3.995, 7.062, 7.047], [5.993, 8.475, 7.047], [5.993, 9.888, 5.034]]}, "structure_after_relaxing": {"cell_A": [[7.99, 0.0, 0.0], [0.0, 11.3, 0.0], [0.0, 0.0, 8.055]], "symbols": ["Ge", "Ge", "Ge", "Ge", "Ge", "Ge", "Ge", "Ge", "Ge", "Ge", "Ge", "Ge", "Ge", "Ge", "Ge", "Ge", "Ge", "Ge", "Ge", "Ge", "Ge", "Ge", "Ge", "Ge", "Ge", "Ge", "Ge", "Ge", "Ge", "Sn", "Ge", "Ge"], "positions_A": [[0.0, 0.027, 1.023], [-0.0, 1.409, 3.021], [1.981, 2.804, 3.021], [1.981, 4.211, 1.023], [-0.0, 0.027, 5.018], [0.0, 1.411, 7.048], [1.998, 2.827, 7.048], [1.981, 4.211, 5.018], [-0.0, 5.656, 1.007], [0.0, 7.059, 3.021], [1.996, 8.475, 3.021], [1.982, 9.908, 1.022], [-0.0, 5.656, 5.034], [-0.0, 7.069, 7.048], [1.914, 8.555, 7.048], [1.982, 9.908, 5.019], [3.995, 0.004, 1.007], [3.995, 1.409, 3.021], [6.01, 2.804, 3.021], [6.009, 4.211, 1.023], [3.995, 0.004, 5.034], [3.995, 1.41, 7.048], [5.993, 2.827, 7.048], [6.009, 4.211, 5.018], [3.995, 5.575, 1.093], [3.995, 7.052, 3.021], [5.994, 8.475, 3.021], [6.009, 9.908, 1.022], [3.995, 5.575, 4.948], [3.995, 7.057, 7.048], [6.077, 8.555, 7.048], [6.009, 9.908, 5.019]]}}, "superlattice_before_relaxing": {"cell_A": [[7.99, 0.0, 0.0], [0.0, 11.3, 0.0], [0.0, 0.0, 32.246]], "symbols": ["Hg", "S", "Mg", "S", "Mg", "S", "Hg", "S", "Mg", "S", "Mg", "S", "Mg", "S", "Mg", "S", "Mg", "S", "Mg", "S", "Mg", "S", "Mg", "S", "Mg", "S", "Mg", "S", "Mg", "S", "Mg", "S", "Hg", "S", "Mg", "S", "Mg", "S", "Hg", "S", "Mg", "S", "Mg", "S", "Mg", "S", "Mg", "S", "Mg", "S", "Mg", "S", "Mg", "S", "Mg", "S", "Mg", "S", "Mg", "S", "Mg", "S", "Mg", "S", "Ge", "Ge", "Ge", "Ge", "Ge", "Ge", "Ge", "Ge", "Ge", "Ge", "Ge", "Ge", "Ge", "Ge", "Ge", "Ge", "Ge", "Ge", "Ge", "Ge", "Ge", "Ge", "Ge", "Ge", "Ge", "Ge", "Ge", "Ge", "Ge", "Sn", "Ge", "Ge", "Ge", "Ge", "Ge", "Ge", "Ge", "Ge", "Ge", "Ge", "Ge", "Ge", "Ge", "Ge", "Ge", "Ge", "Ge", "Ge", "Ge", "Ge", "Ge", "Ge", "Ge", "Ge", "Ge", "Ge", "Ge", "Ge", "Ge", "Ge", "Ge", "Sn", "Ge", "Ge"], "positions_A": [[7.973, 11.276, 1.024], [7.986, 1.471, 3.1], [2.014, 2.825, 3.035], [1.999, 4.302, 1.095], [7.989, 11.274, 5.019], [7.924, 1.41, 6.982], [2.031, 2.86, 7.056], [2.001, 4.315, 4.956], [7.978, 5.674, 1.021], [7.984, 7.072, 3.027], [1.998, 8.459, 3.046], [2.071, 9.808, 1.008], [7.979, 5.676, 5.03], [7.989, 7.05, 7.058], [1.998, 8.455, 7.037], [1.997, 9.875, 5.04], [3.994, 0.004, 1.03], [4.003, 1.41, 3.03], [5.983, 2.857, 3.038], [5.99, 4.242, 1.012], [3.997, 11.28, 5.02], [4.082, 1.339, 7.055], [5.982, 2.866, 7.05], [5.987, 4.26, 5.041], [4.006, 5.68, 1.022], [3.999, 7.065, 3.033], [5.99, 8.461, 3.048], [5.899, 9.79, 1.011], [4.004, 5.678, 5.03], [3.993, 7.042, 7.052], [5.99, 8.453, 7.036], [5.993, 9.868, 5.038], [7.973, 11.276, 9.092], [7.986, 1.471, 11.168], [2.014, 2.825, 11.103], [1.999, 4.302, 9.162], [7.989, 11.274, 13.086], [7.924, 1.41, 15.05], [2.031, 2.86, 15.124], [2.001, 4.315, 13.023], [7.978, 5.674, 9.089], [7.984, 7.072, 11.095], [1.998, 8.459, 11.113], [2.071, 9.808, 9.076], [7.979, 5.676, 13.098], [7.989, 7.05, 15.125], [1.998, 8.455, 15.105], [1.997, 9.875, 13.107], [3.994, 0.004, 9.098], [4.003, 1.41, 11.098], [5.983, 2.857, 11.106], [5.99, 4.242, 9.08], [3.997, 11.28, 13.087], [4.082, 1.339, 15.122], [5.982, 2.866, 15.117], [5.987, 4.26, 13.109], [4.006, 5.68, 9.089], [3.999, 7.065, 11.1], [5.99, 8.461, 11.116], [5.899, 9.79, 9.079], [4.004, 5.678, 13.098], [3.993, 7.042, 15.12], [5.99, 8.453, 15.103], [5.993, 9.868, 13.105], [0.0, 0.027, 17.158], [0.0, 1.409, 19.156], [1.981, 2.804, 19.156], [1.981, 4.211, 17.158], [0.0, 0.027, 21.153], [0.0, 1.411, 23.183], [1.998, 2.827, 23.183], [1.981, 4.211, 21.153], [0.0, 5.656, 17.142], [0.0, 7.059, 19.156], [1.996, 8.475, 19.156], [1.982, 9.908, 17.157], [0.0, 5.656, 21.169], [0.0, 7.069, 23.183], [1.914, 8.555, 23.183], [1.982, 9.908, 21.154], [3.995, 0.004, 17.142], [3.995, 1.409, 19.156], [6.01, 2.804, 19.156], [6.009, 4.211, 17.158], [3.995, 0.004, 21.17], [3.995, 1.41, 23.183], [5.993, 2.827, 23.183], [6.009, 4.211, 21.153], [3.995, 5.575, 17.228], [3.995, 7.052, 19.156], [5.994, 8.475, 19.156], [6.009, 9.908, 17.157], [3.995, 5.575, 21.083], [3.995, 7.057, 23.183], [6.077, 8.555, 23.183], [6.009, 9.908, 21.154], [0.0, 0.027, 25.213], [0.0, 1.409, 27.211], [1.981, 2.804, 27.211], [1.981, 4.211, 25.213], [0.0, 0.027, 29.209], [0.0, 1.411, 31.239], [1.998, 2.827, 31.239], [1.981, 4.211, 29.209], [0.0, 5.656, 25.198], [0.0, 7.059, 27.211], [1.996, 8.475, 27.211], [1.982, 9.908, 25.213], [0.0, 5.656, 29.224], [0.0, 7.069, 31.239], [1.914, 8.555, 31.239], [1.982, 9.908, 29.21], [3.995, 0.004, 25.197], [3.995, 1.409, 27.211], [6.01, 2.804, 27.211], [6.009, 4.211, 25.213], [3.995, 0.004, 29.225], [3.995, 1.41, 31.239], [5.993, 2.827, 31.239], [6.009, 4.211, 29.209], [3.995, 5.575, 25.284], [3.995, 7.052, 27.211], [5.994, 8.475, 27.211], [6.009, 9.908, 25.213], [3.995, 5.575, 29.138], [3.995, 7.057, 31.239], [6.077, 8.555, 31.239], [6.009, 9.908, 29.21]]}, "superlattice_after_relaxing": {"cell_A": [[7.99, 0.0, 0.0], [0.0, 11.3, 0.0], [0.0, 0.0, 32.246]], "symbols": ["Hg", "S", "Mg", "S", "Mg", "S", "Hg", "S", "Mg", "S", "Mg", "S", "Mg", "S", "Mg", "S", "Mg", "S", "Mg", "S", "Mg", "S", "Mg", "S", "Mg", "S", "Mg", "S", "Mg", "S", "Mg", "S", "Hg", "S", "Mg", "S", "Mg", "S", "Hg", "S", "Mg", "S", "Mg", "S", "Mg", "S", "Mg", "S", "Mg", "S", "Mg", "S", "Mg", "S", "Mg", "S", "Mg", "S", "Mg", "S", "Mg", "S", "Mg", "S", "Ge", "Ge", "Ge", "Ge", "Ge", "Ge", "Ge", "Ge", "Ge", "Ge", "Ge", "Ge", "Ge", "Ge", "Ge", "Ge", "Ge", "Ge", "Ge", "Ge", "Ge", "Ge", "Ge", "Ge", "Ge", "Ge", "Ge", "Ge", "Ge", "Sn", "Ge", "Ge", "Ge", "Ge", "Ge", "Ge", "Ge", "Ge", "Ge", "Ge", "Ge", "Ge", "Ge", "Ge", "Ge", "Ge", "Ge", "Ge", "Ge", "Ge", "Ge", "Ge", "Ge", "Ge", "Ge", "Ge", "Ge", "Ge", "Ge", "Ge", "Ge", "Sn", "Ge", "Ge"], "positions_A": [[7.994, 11.489, 0.796], [7.99, 1.188, 3.228], [1.987, 2.512, 3.044], [1.965, 3.988, 1.029], [7.991, 10.972, 5.093], [7.921, 1.139, 7.027], [2.017, 2.605, 7.006], [2.013, 4.076, 4.913], [7.99, 5.49, 1.058], [7.99, 6.816, 3.093], [1.991, 8.216, 3.019], [1.993, 9.709, 1.045], [7.974, 5.406, 5.08], [7.988, 6.79, 7.086], [2.0, 8.188, 7.042], [2.009, 9.597, 5.044], [3.997, -0.19, 1.083], [3.999, 1.153, 3.118], [6.007, 2.527, 3.083], [6.028, 3.984, 1.048], [4.004, 11.005, 5.082], [4.078, 1.088, 7.082], [5.985, 2.597, 7.05], [5.984, 3.997, 5.043], [3.997, 5.35, 1.249], [4.006, 6.839, 3.154], [6.009, 8.224, 3.002], [6.004, 9.716, 1.035], [4.017, 5.421, 5.121], [3.995, 6.786, 7.115], [5.988, 8.19, 7.037], [5.99, 9.586, 5.032], [7.975, 11.024, 9.155], [7.981, 1.215, 11.22], [2.01, 2.557, 11.066], [1.996, 4.033, 9.132], [7.996, 11.019, 13.142], [7.975, 1.181, 15.125], [2.003, 2.942, 15.364], [1.993, 4.038, 12.964], [7.975, 5.405, 9.103], [7.975, 6.809, 11.11], [2.0, 8.18, 11.065], [2.07, 9.55, 9.061], [7.986, 5.372, 13.091], [7.987, 6.863, 15.11], [1.996, 8.31, 15.065], [1.997, 9.627, 13.024], [3.99, -0.261, 9.106], [3.995, 1.143, 11.104], [5.971, 2.574, 11.057], [5.992, 3.977, 9.064], [3.984, 11.035, 13.111], [4.011, 1.177, 15.117], [5.992, 2.612, 15.052], [5.987, 3.987, 13.043], [4.008, 5.401, 9.12], [4.004, 6.796, 11.126], [5.984, 8.202, 11.074], [5.899, 9.539, 9.059], [3.99, 5.363, 13.095], [3.992, 6.863, 15.086], [5.988, 8.315, 15.06], [5.988, 9.644, 13.031], [-0.01, 0.067, 17.199], [-0.017, 1.669, 19.064], [1.984, 3.049, 19.211], [2.002, 4.517, 17.282], [0.001, 0.311, 21.101], [0.002, 1.689, 23.138], [2.001, 3.096, 23.217], [1.977, 4.464, 21.189], [-0.068, 5.8, 17.244], [-0.012, 7.363, 19.153], [1.992, 8.771, 19.163], [2.0, 9.985, 17.05], [-0.001, 5.913, 21.145], [0.001, 7.336, 23.159], [1.915, 8.823, 23.191], [1.975, 10.18, 21.166], [4.0, 0.083, 17.213], [4.009, 1.675, 19.108], [6.003, 3.099, 19.143], [5.985, 4.323, 17.032], [3.992, 0.273, 21.138], [3.994, 1.677, 23.158], [5.99, 3.096, 23.193], [6.012, 4.465, 21.159], [4.06, 5.818, 17.218], [4.003, 7.371, 19.114], [5.994, 8.785, 19.195], [5.986, 9.966, 17.068], [3.994, 5.819, 21.006], [3.994, 7.314, 23.119], [6.075, 8.82, 23.198], [6.012, 10.192, 21.188], [0.0, 0.294, 25.154], [0.001, 1.665, 27.152], [1.981, 3.068, 27.231], [1.981, 4.485, 25.237], [0.001, 0.251, 29.119], [0.004, 1.691, 31.071], [2.067, 2.982, 31.111], [1.996, 4.536, 29.199], [0.0, 5.928, 25.176], [0.001, 7.326, 27.188], [1.994, 8.747, 27.228], [1.982, 10.176, 25.222], [0.002, 5.965, 29.221], [0.002, 7.201, 31.334], [1.946, 8.639, 31.184], [2.006, 10.168, 29.251], [3.997, 0.269, 25.169], [3.997, 1.676, 27.177], [6.012, 3.069, 27.226], [6.01, 4.482, 25.224], [3.998, 0.295, 29.194], [3.995, 1.494, 31.324], [5.928, 2.979, 31.119], [5.998, 4.534, 29.201], [3.996, 5.85, 25.247], [3.998, 7.34, 27.168], [5.999, 8.747, 27.23], [6.01, 10.175, 25.226], [3.998, 5.912, 29.117], [3.998, 7.097, 31.406], [6.05, 8.639, 31.179], [5.988, 10.168, 29.25]]}, "run_times": ["r²SCAN+rVV10 relaxation of a strained layer in VASP, 2 runs (32 atoms): 2,296 to 2,786 s each on 16 vCPUs (AMD EPYC).", "r²SCAN and HSE06 levels of a strained layer in VASP, 2 runs (32 atoms): 973 to 4,243 s each on 16 vCPUs (AMD EPYC).", "r²SCAN levels of a strained layer, without and with spin–orbit coupling, in VASP, 2 runs (32 atoms): 587 to 1,280 s each on 16 vCPUs (AMD EPYC, Intel Xeon).", "r²SCAN relaxation of the superlattice in VASP (128 atoms): 3,792 s on 60 vCPUs (Intel Xeon)."]}